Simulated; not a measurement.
{"formula": "BiCd4O(BO3)3", "space_group": "Cm", "property": "dielectric response", "method": {"name": "r²SCAN perturbation theory, at 0 K", "program": "dft", "known_error": "In our tests of r²SCAN on salts of Pb or Bi, without spin–orbit coupling, no electronic permittivity under 10 was compared with a measurement."}, "notes": ["r²SCAN can greatly overstate the polar distortion of a salt of Pb or Bi, and the frequencies and the static permittivity may then be well off.", "The indices and the reflectance, at normal incidence, hold well below the gap and above the vibrations, and the polarisability is by Clausius and Mossotti's relation. A single permittivity is a mean over directions, and the single index and the reflectance follow from the mean electronic permittivity. The principal indices are listed lowest first, and the birefringence is their spread.", "Tensors have x along a and y in the plane of a and b, and a Born tensor is that of the atom at its site's listed position, with a row for each direction of the field. An element's sites are numbered in the structure's order.", "The listed frequencies are harmonic, at Γ and transverse, with each degenerate set given once, and a negative one is imaginary. Stability away from Γ wasn't calculated."], "caution": "Some of these results are doubtful; see the notes after them.", "values": {"static_permittivity": null, "electronic_permittivity": 4.0, "ionic_permittivity": null, "refractive_index": 2.0, "principal_refractive_indices": [1.973, 2.004, 2.02], "birefringence": 0.046, "reflectance_below_the_gap": 0.111, "electronic_polarisability_Å3_per_formula_unit": 26.2, "static_permittivity_tensor": null, "electronic_permittivity_tensor": [[4.05, 0, 0.07], [0, 4.02, 0], [0.07, 0, 3.93]], "born_charges_e": [{"site": "Bi", "mean": 4.4, "tensor": [[3.8, 0, -0.39], [0, 4.02, 0], [-0.31, 0, 5.39]]}, {"site": "Cd1", "mean": 2.51, "tensor": [[2.63, 0.32, 0.04], [0.18, 2.42, 0.03], [0.07, 0.09, 2.47]]}, {"site": "Cd2", "mean": 2.51, "tensor": [[2.52, 0.14, 0.02], [0.24, 2.54, 0.07], [-0.02, 0.03, 2.45]]}, {"site": "B1", "mean": 2.24, "tensor": [[3.3, 0, 0.98], [0, 3.16, 0], [0.74, 0, 0.26]]}, {"site": "B2", "mean": 2.02, "tensor": [[2.35, 0.55, 0.56], [0.76, 2.32, -0.94], [0.61, -0.9, 1.39]]}, {"site": "O1", "mean": -2.44, "tensor": [[-3.65, 0, -0.4], [0, -1.34, 0], [-0.23, 0, -2.33]]}, {"site": "O2", "mean": -2.41, "tensor": [[-2.52, 0, 0.13], [0, -1.47, 0], [0.05, 0, -3.25]]}, {"site": "O3", "mean": -2.05, "tensor": [[-2.09, 0.21, 0.01], [0.13, -2.7, -0.32], [0, -0.24, -1.35]]}, {"site": "O4", "mean": -1.94, "tensor": [[-2.12, 0.1, -0.46], [0.18, -1.86, 0.08], [-0.51, 0.01, -1.84]]}, {"site": "O5", "mean": -1.96, "tensor": [[-1.63, -0.02, -0.07], [-0.19, -2.48, 0.68], [-0.07, 0.6, -1.78]]}, {"site": "O6", "mean": -1.98, "tensor": [[-2.14, -0.58, -0.26], [-0.37, -2.42, -0.11], [-0.2, -0.1, -1.38]]}], "infrared_active_frequencies_cm-1": [-46, 51, 63, 72, 79, 83, 89, 101, 102, 120, 126, 150, 154, 169, 172, 174, 193, 203, 215, 222, 232, 235, 248, 250, 260, 271, 287, 302, 316, 335, 345, 370, 434, 568, 576, 583, 590, 601, 612, 716, 716, 720, 920, 923, 939, 1199, 1220, 1249, 1257, 1267, 1341], "permittivity_that_each_adds": null, "other_optical_frequencies_cm-1": [], "highest_polar_longitudinal_frequency_cm-1": 1342}, "structure": {"cell": {"a": 8.003, "b": 15.795, "c": 3.533, "beta": 99.86}, "sites": [["Bi", "2a", 0.0052, 0, -0.0053], ["Cd", "4b", 0.1482, 0.3854, 0.3417], ["Cd", "4b", 0.272, 0.1814, 0.6478], ["B", "2a", 0.3859, 0, 0.719], ["B", "4b", 0.4583, 0.3012, 0.0948], ["O", "2a", 0.213, 0, 0.5936], ["O", "2a", 0.8183, 0, 0.4242], ["O", "4b", 0.098, 0.1464, 0.0827], ["O", "4b", 0.3008, 0.3229, 0.898], ["O", "4b", 0.4785, 0.2298, 0.3165], ["O", "4b", 0.4696, 0.0763, 0.7789]], "relaxed_in": "r²SCAN", "starting_structure": "a measured one from the Crystallography Open Database"}, "ground_state": {"method": "r²SCAN", "program": "dft", "energy_above_hull_meV_per_atom": 3, "magnetic_order": "none"}, "notes_on_the_results": {"notes": ["The static permittivity is too unsure to count as a result. A vibration at Γ is imaginary, at 46i cm⁻¹, so in r²SCAN the crystal would distort, unless zero-point motion or heat holds it. The ions' response holds only at a minimum. Moving the atoms along the vibration at 46i cm⁻¹ would lower the space group to P1. From the electrons and the real vibrations alone, the static permittivity would be 15.3 along b, and from 11.6 to 31.0 in the plane of a and c, with a mean of 19.3. That leaves out a polar vibration that came out imaginary or at zero, so a real crystal's value may be far higher for a field along that vibration's dipole.", "The lowest optical vibration's kinetic energy is 61% O and 30% Cd, and the highest one's 70% B and 30% O.", "By site, the lowest vibration's kinetic energy is 27% O5, 18% Cd2, 15% O3, 14% O4 and 12% Cd1.", "The remaining notes are on the crystal's structure and ground state.", "Without spin–orbit coupling, a wide gap in r²SCAN of an oxide of Bi is typically within about 10% of the measured edge of absorption."]}, "run_times": {"this_property": ["r²SCAN DFPT Γ-point phonons, permittivity and Born charges with their ground state (18 atoms, 48 k-points, further k-points of its own for the field's response): 41 s on 16 vCPUs (AMD EPYC)."]}}